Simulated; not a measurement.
{"formula": "Mg2HgCdS4", "space_group": "I-42m", "property": "point defect", "of": {"defect": "interstitial H"}, "method": {"name": "r²SCAN supercell at one k-point, searched from several starting structures in PBEsol, corrected for its size, and set against HSE06's band edges", "program": "VASP 6.6.1, with our DFT code for the band edges and the permittivity, and pydefect 0.10.1 for the correction"}, "notes": ["Charges from +1 to −1 were calculated, in a supercell of 48 atoms whose images lie 10.8 Å apart. There, at one mean-value k-point, away from Γ, VASP relaxed nine defect structures with PBEsol, and then, with r²SCAN, the best at each charge that the defect held. A relaxation stops, often at its first step in the second functional, once it is predicted to gain under 4 meV more in the first or 8 meV in the second, and that gain is counted. One that runs out of steps may have up to 50 meV left. The size correction (after Kumagai and Oba) uses a static permittivity of 8.8 to 9.6 by axis.", "Only its likeliest places were calculated, so a lower one may have been missed. Only the nearest neighbours are listed, so longer bonds may be left out. HSE06 often makes so wide a gap too narrow, by a few tenths of an eV or, in the widest, by over 2 eV, so levels may lie further from one edge or both than is given, and one just inside the true gap may be missed. The edges' error also passes into the formation energies of charged states, and of those with a shallow or localised carrier.", "The remaining notes are on the crystal's structure and ground state.", "The gap in r²SCAN is typically 20 to 30% too narrow, by our tests."], "caution": "Some of these results are doubtful; see the notes after them.", "structure": {"cell": {"a": 5.799, "c": 11.475}, "sites": [["Mg", "4d", 0, 0.5, 0.25], ["Hg", "2a", 0, 0, 0], ["Cd", "2b", 0, 0, 0.5], ["S", "8i", 0.2479, 0.2479, 0.3673]], "relaxed_in": "r²SCAN", "starting_structure": "a calculated one from the Alexandria database"}, "values": {"host_band_gap_eV": 2.58, "stable_charges": null, "transition_levels": [{"charges": "+1/0", "above_valence_band_eV": null, "below_conduction_band_eV": null}, {"charges": "0/-1", "above_valence_band_eV": null, "below_conduction_band_eV": null}], "formation_energy_with_fermi_level_at_valence_band_top_eV": {"+1": -0.25, "0": null, "-1": 4.26}, "formation_energy_with_fermi_level_in_mid_gap_eV": null, "growth_for_these_energies": {"favours_the_defect": "most", "chemical_potentials_from_elements_at_0_K_eV": {"H": -0.71}, "in_equilibrium_with": ["H₂ gas at 1000 K and 1 bar"]}, "unpaired_electrons": {"+1": 0, "0": 1, "-1": 0}}, "ground_state": {"method": "r²SCAN", "program": "our DFT code", "energy_above_hull_meV_per_atom": 27, "magnetic_order": "none"}, "notes_on_the_results": {"notes": ["Aligned by the mean electrostatic potential, HSE06's valence-band top lies 0.40 eV below r²SCAN's, and its conduction-band bottom 0.16 eV above r²SCAN's, whose gap is 2.02 eV with the supercell's settings. These values leave out spin–orbit coupling, which hardly changes the ground state's gap. Unless it is said below, a deep level stays put while those edges move, so its depth changes by that edge's shift.", "At a charge of +1, it has 1 S at 1.35 Å. At a charge of −1, it has 2 Mg at 2.00 to 2.02 Å and 1 Cd at 2.19 Å. At a charge of 0 the defect has the localised electron. 44% of its orbital is on one Hg, with 40% in all on three S nearby. The Hg's 3 bonds to S, of 2.47 Å, lengthen by 0.22 Å. The Hg moves 0.70 Å relative to those neighbours.", "The following capture's numbers are only for information, and aren't settled, since the energy of one of its two charges isn't. At a charge of 0 the defect can capture a hole from the valence-band top, which frees 2.19 eV. The atoms then move, by 9.3 amu^½ Å in mass-weighted distance, and give 0.97 eV to phonons, so the emission peaks at 1.23 eV. Of that relaxation, 0.18 eV is the correction for the cell's size, mostly for the ions' polarisation beyond it. The motion and its forces are only those within the cell. By the forces that set off that motion, the phonons' mean energy is 31 meV, and so the Huang–Rhys factor is 31. That makes the band 0.41 eV wide at half its height in the cold, and 0.56 eV at 300 K. The two states' parabolas cross 0.39 eV up, which is the classical barrier to capture without light. Any error in HSE06's gap passes into these energies.", "At a charge of 0 the electron is loosely trapped. In our tests such ones came out up to 1.1 eV deeper than in HSE06, so that charge's energy and levels aren't settled. That charge may be the lowest in mid-gap, so the energy there isn't settled.", "These numbers aren't settled, and are only for information. The charges that came out stable are +1, 0 and −1. With the Fermi level at the valence-band top, the formation energy came out at 1.95 eV at a charge of 0. A localised carrier's energy is from an orbital of the distorted cell without it, and moves with its band edge from r²SCAN to HSE06. Counted from the valence-band top, the runs put the level (+1/0) at 2.19 eV and the level (0/−1) at 2.32 eV. In mid-gap the formation energy came out at 1.04 eV.", "H₂ is taken as no richer than at 1000 K and 1 bar, and all else is at 0 K. Steam and hydrogen's other gaseous compounds are counted only as solids at 0 K, so in a crystal that hydrogen reduces easily the true formation energy is higher. With the Fermi level less than 0.25 eV above the valence-band top its energy is below zero, so it would form until it had pushed the Fermi level back."], "on_the_method": {"known_error": "This sort of defect wasn't checked systematically, but donors' levels deeper than 0.1 eV were 0.4 eV from measured ones on average, and anion vacancies' 0.6 eV; formation energies were 0.5 eV off for Schottky and Frenkel pairs, nearly all in halides, and a like calculation of neutral oxygen vacancies was 0.8 eV off."}}, "run_times": {"this_property": ["Our DFT code, r²SCAN single point (8 atoms, 75 k-points): 7 s on 4 vCPUs (AMD EPYC).", "Our DFT code, HSE06 single point with band energies (8 atoms, 75 k-points, bands at 1 k-point): 42 s on 16 vCPUs (AMD EPYC).", "Our DFT code, r²SCAN single point with band energies (8 atoms, 5×5×5 k-mesh, bands at 4 k-points): 7 s on 4 vCPUs (AMD EPYC).", "Our DFT code, r²SCAN DFPT Γ-point phonons, permittivity and Born charges with their ground state (8 atoms, 75 k-points, further k-points of its own for the field's response): 22 s on 16 vCPUs (AMD EPYC).", "pydefect, finite-size charge corrections, 12 runs: 3 to 4 s each on 4 vCPUs (AMD EPYC), summing to 43 s.", "Its runs, timed or not, include those on the perfect crystal, and any on an element, but not those behind its hull of competing phases."]}}